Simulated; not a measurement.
{"formula": "Hf2Al", "space_group": "I4/mcm", "property": "shifts of the vibrations at Γ with pressure", "method": {"name": "harmonic modes at Γ, from force constants by perturbation theory in r²SCAN, in cells with 2% less and more volume, with the shape and atoms relaxed", "program": "The DFT code, with our own scripts for the modes and their slopes", "known_error": "In our only test on a metal, Sb, the slope was nearly twice the measured one, while in 14 insulators without moments, half of 62 measured slopes, all under 10 cm⁻¹ per GPa, were met within 0.4."}, "notes": ["A Grüneisen parameter is −d ln ν/d ln V, and a slope is that times the frequency over the bulk modulus, both at zero pressure and 0 K.", "In our tests, two codes' Grüneisen parameters differed by up to 0.15 for lines above 170 cm⁻¹, and mostly by up to 0.4 for those from 90 to 150, and none under 90 was compared. For a line near 90 cm⁻¹ that pressure softens fast, they were −5.9 and −4.4.", "In our tests on 20 non-magnetic metals in r²SCAN, 1.5 times the k-points along each axis changed the highest line's Grüneisen parameter by 3% or less in 18, and by 10 and 14% in the other two.", "The k-points can move a metal's low modes far: in our tests a denser mesh raised one by half in one metal, and made a large imaginary one real in another.", "The values leave out spin–orbit coupling."], "caution": "Some of these results are doubtful; see the notes after them.", "values": {"highest_mode_slope_cm-1_per_GPa": 4.4, "highest_mode_gruneisen_parameter": 1.21, "least_gruneisen_parameter_of_modes_from_50_cm-1": 0.8, "modes": [{"frequency_cm-1": 81, "symmetry": "Eu", "allowed_in": "infrared", "gruneisen_parameter": 1.7, "slope_cm-1_per_GPa": 1.2, "kinetic_energy_and_motion": "Hf 97%"}, {"frequency_cm-1": 94, "symmetry": "Eg", "allowed_in": "Raman", "gruneisen_parameter": 0.8, "slope_cm-1_per_GPa": 0.7, "kinetic_energy_and_motion": "Hf 98%"}, {"frequency_cm-1": 100, "symmetry": "B1u", "allowed_in": "neither Raman nor infrared", "gruneisen_parameter": 1.9, "slope_cm-1_per_GPa": 1.7, "kinetic_energy_and_motion": "Hf 100%"}, {"frequency_cm-1": 102, "symmetry": "A2g", "allowed_in": "neither Raman nor infrared", "gruneisen_parameter": 0.9, "slope_cm-1_per_GPa": 0.8, "kinetic_energy_and_motion": "Hf 99%"}, {"frequency_cm-1": 124, "symmetry": "B2g", "allowed_in": "Raman", "gruneisen_parameter": 1.1, "slope_cm-1_per_GPa": 1.2, "kinetic_energy_and_motion": "Hf 100%"}, {"frequency_cm-1": 129, "symmetry": "B1g", "allowed_in": "Raman", "gruneisen_parameter": 1.3, "slope_cm-1_per_GPa": 1.5, "kinetic_energy_and_motion": "Hf 100%"}, {"frequency_cm-1": 152, "symmetry": "A1g", "allowed_in": "Raman", "gruneisen_parameter": 1.1, "slope_cm-1_per_GPa": 1.5, "kinetic_energy_and_motion": "Hf 100%"}, {"frequency_cm-1": 240, "symmetry": "A2u", "allowed_in": "infrared", "gruneisen_parameter": 1.07, "slope_cm-1_per_GPa": 2.2, "kinetic_energy_and_motion": "Al 93%"}, {"frequency_cm-1": 291, "symmetry": "Eg", "allowed_in": "Raman", "gruneisen_parameter": 1.51, "slope_cm-1_per_GPa": 3.8, "kinetic_energy_and_motion": "Al 98%"}, {"frequency_cm-1": 310, "symmetry": "Eu", "allowed_in": "infrared", "gruneisen_parameter": 1.44, "slope_cm-1_per_GPa": 3.9, "kinetic_energy_and_motion": "Al 90%"}, {"frequency_cm-1": 418, "symmetry": "A2g", "allowed_in": "neither Raman nor infrared", "gruneisen_parameter": 1.21, "slope_cm-1_per_GPa": 4.4, "kinetic_energy_and_motion": "Al 99%"}], "bulk_modulus_GPa": 116, "percent_change_of_axes_for_1_percent_of_volume": {"a": 0.37, "c": 0.26}}, "structure": {"cell": {"a": 6.815, "c": 5.232}, "sites": [["Hf", "8h", 0.1513, 0.6513, 0], ["Al", "4a", 0, 0, 0.25]], "relaxed_in": "r²SCAN", "starting_structure": "a calculated one from the Materials Project"}, "ground_state": {"method": "r²SCAN", "program": "dft", "energy_above_hull_meV_per_atom": 37, "magnetic_order": "none"}, "notes_on_the_results": {"notes": ["If it's really a metal, free electrons largely hide the infrared lines.", "A separate calculation of its harmonic spectrum, by frozen waves, found no imaginary mode at its own wavevectors."]}, "run_times": {"this_property": ["r²SCAN relaxation in a fixed cell, 7 runs (6 atoms, 720 k-points): from 6 s (1 step) to 10 s (2 steps) on 16 vCPUs, summing to 53 s.", "r²SCAN DFPT Γ-point phonons with their ground state, 3 runs (6 atoms, 720 k-points): 3.7 to 4.3 min each on 16 vCPUs (AMD EPYC), summing to 12 min.", "Together these used 3.5 vCPU-hours."]}}